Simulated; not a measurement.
{"formula": "C3H8MnN2O6", "space_group": "Pna2_1", "property": "magnetic ordering temperature, exchange couplings and magnons", "method": {"name": "r²SCAN+U+rVV10 (U = 1.7 eV on Mn) fit to collinear orders' energies, with a classical Monte Carlo", "program": "The DFT code and UppASD 6.0.2", "known_error": "On oxides and fluorides with a U it was mostly too low, and came within a quarter of the measured ordering temperature for 7 of 9 in our first test but only 1 of 11 in a second, where it gave 0.1 to 2 times the measured one, and it was far too high for a ferromagnetic iodide."}, "notes": ["The couplings are from the energies of collinear orders, with the relaxed crystal held. 15 runs were made, in cells of up to 160 atoms. The k-meshes have 8 to 18 points.", "The magnons are from linear spin-wave theory without anisotropy.", "The Curie–Weiss temperature is much rougher than an ordering temperature, and can have the wrong sign where couplings compete.", "A coupling's neighbours are the number of such pairs that an atom of its first site has, on average.", "With the same couplings, quantum spins S would have mean-field and Curie–Weiss temperatures (S + 1)/S times as large as these classical ones.", "With a U the couplings and magnons may still be too strong. Classical spins order too low, which can hide that in the temperature.", "The remaining notes are on the crystal's structure and ground state.", "In our tests on oxides of divalent Mn or Ni, the gap in r²SCAN with a U was mostly too narrow, by up to 1.8 eV.", "r²SCAN+U+rVV10 can choose the wrong magnetic order, or give one to a crystal that really has none."], "caution": "The crystal's structure or ground state is in some doubt; see the notes after the results.", "structure": {"cell": {"a": 8.764, "b": 7.828, "c": 11.585}, "sites": [["N", "4a", 0.0589, 0.0053, 0], ["N", "4a", 0.0917, 0.0023, 0.449], ["H", "4a", 0.0471, 0.5663, 0.9823], ["H", "4a", 0.0707, 0.1254, 0.0377], ["H", "4a", 0.0846, 0.1002, 0.3911], ["H", "4a", 0.0698, 0.9114, 0.0625], ["H", "4a", 0.099, 0.8919, 0.4023], ["H", "4a", 0.144, 0.9872, 0.9386], ["H", "4a", 0.1606, 0.1868, 0.7207], ["H", "4a", 0.226, 0.7376, 0.685], ["Mn", "4a", 0.0354, 0.5009, 0.2307], ["C", "4a", 0.0418, 0.4259, 0.9802], ["C", "4a", 0.1778, 0.796, 0.7634], ["C", "4a", 0.2362, 0.2811, 0.6794], ["O", "4a", 0.0158, 0.3537, 0.8855], ["O", "4a", 0.0623, 0.3469, 0.074], ["O", "4a", 0.0595, 0.7313, 0.806], ["O", "4a", 0.1282, 0.7357, 0.1579], ["O", "4a", 0.1842, 0.4265, 0.6571], ["O", "4a", 0.2544, 0.4244, 0.305]], "relaxed_in": "r²SCAN+U+rVV10 (U = 1.7 eV on Mn)", "starting_structure": "a measured one from the Crystallography Open Database"}, "values": {"neel_temperature_K": 8.6, "mean_field_temperature_K": 12, "curie_weiss_temperature_K": -12, "model_keeps_the_order": true, "magnon_bandwidth_meV": 1.3, "fastest_magnon_speed_km_per_s": 0.68, "mean_spins_with_what_they_induce_μB": {"Mn": 5.0}, "chief_couplings": [{"pair": "Mn–Mn", "distance_Å": 5.83, "neighbours": 2, "spins": "opposed", "J_meV": -0.54}, {"pair": "Mn–Mn", "distance_Å": 5.87, "neighbours": 2, "spins": "opposed", "J_meV": -0.57}, {"pair": "Mn–Mn", "distance_Å": 5.89, "neighbours": 2, "spins": "opposed", "J_meV": -0.47}, {"pair": "Mn–Mn", "distance_Å": 7.83, "neighbours": 2, "spins": "parallel", "J_meV": -0.01}, {"pair": "Mn–Mn", "distance_Å": 7.94, "neighbours": 2, "spins": "parallel", "J_meV": -0.01}, {"pair": "Mn–Mn", "distance_Å": 7.94, "neighbours": 2, "spins": "parallel", "J_meV": 0.0}]}, "ground_state": {"method": "r²SCAN+U+rVV10", "program": "dft", "energy_above_hull_meV_per_atom": 177, "magnetic_order": "antiferromagnetic"}, "notes_on_the_results": {"notes": ["They are fitted to E = −Σ J e·e over pairs of unit vectors, so a positive J favours parallel spins. There are 7 couplings, out to 8.6 Å, which take in those of longer bonds. Of the couplings, 1 is too small to tell from none, and taken as none. The fit has no separate term for one bond within that reach, at 8.60 Å, so its coupling is either missing or taken in by others. The fit misses the energies by 0.00 meV per spin, where those energies span 3.2 meV per spin.", "All of one atom's couplings add up to: Mn +3.11 meV. In such a sum each counts as positive where it favours this order. In the model, parallel spins lie 3.2 meV per spin above this order, with the structure held.", "In the model this order is stable against every small turn, so no spiral, canting or other order lies lower.", "The remaining notes are on the crystal's structure and ground state.", "In rougher runs, whose k-points may differ, another magnetic order lies only 2.1 meV per Mn above the one that is given, and has a gap in r²SCAN+U+rVV10 that is about 0.4 eV narrower."]}, "run_times": {"this_property": ["r²SCAN+U+rVV10 single point, 15 runs (spin-polarised): from 22 s (80 atoms, 18 k-points) to 97 s (160 atoms, 8 k-points) on 16 vCPUs, summing to 12 min.", "UppASD, classical Heisenberg Monte Carlo temperature scan with the model's ground state and spin waves (4 spins and 24 couplings per cell, supercells of some thousands of spins): 32 s on 16 vCPUs (AMD EPYC).", "Together these used 3.4 vCPU-hours."]}}